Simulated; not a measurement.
{"formula": "HfCoSb", "space_group": "F-43m", "property": "relaxed structure and ground state", "method": {"name": "r²SCAN+D3", "program": "dft", "in_general": "The crystal is relaxed with density functional theory in a plane-wave PAW code, using r²SCAN+D3, with spin. That is r²SCAN, a meta-GGA functional, with the D3(BJ) correction for dispersion forces. DFT starts from a learned potential's guess (PET-MAD or PET-OMat) where that lies near the starting structure, and from the starting structure too where the guess goes far. A few collinear magnetic orders are tried wherever a moment survives, and the relaxation keeps the starting symmetry unless such an order lowers it. All this is at 0 K, for perfectly ordered crystals, without zero-point energy, spin–orbit coupling or a Hubbard U. D3 adds an attraction between pairs of atoms, whose strength goes by their elements and their numbers of neighbours. It is used with Becke–Johnson damping and without its three-body term. D4 has one, but its pair terms differ too, since they depend on charges and have other fitted numbers. In the binding between layers, chains or molecules, that difference outweighed the triples in about half of 38 crystals that we compared. For some elements the pairs' strength can change abruptly with the number of neighbours, which put steps of up to 75 meV per atom in the energies of their measured crystals as we scaled the cells. Such steps turned up with Cr, Mn, Fe, Co, Ni, Ge, Mo, Tc, Ru, Pd, In, Sn, W, Re, Tl and Pb, though seldom with some of them.", "caveats": ["r²SCAN puts the magnetic metals Cr, Fe and Co too low in energy beside many of their compounds, so one that has been made can seem unstable, most of all where that element is among its competing phases. In our tests, the formation energies of CoSb, Co₂P, Zr₂Co, HfCo₂, FeGe, FeSi and Cr₃Si lay about 0.1 to 0.2 eV per atom above measured ones, but those of Pt's alloys with Cr or Fe (CrPt₃, FePt, FePt₃ and Fe₃Pt) lay about as far below."]}, "notes": ["r²SCAN puts the magnetic metals Cr, Fe and Co too low in energy beside many of their compounds, so one that has been made can seem unstable, most of all where that element is among its competing phases. In our tests, the formation energies of CoSb, Co₂P, Zr₂Co, HfCo₂, FeGe, FeSi and Cr₃Si lay about 0.1 to 0.2 eV per atom above measured ones, but those of Pt's alloys with Cr or Fe (CrPt₃, FePt, FePt₃ and Fe₃Pt) lay about as far below.", "The dispersion term of r²SCAN+D3 can change abruptly with an atom's number of neighbours. As we scaled measured crystals' cells, this put steps of up to 15 meV per atom in the energies of some with Co. We didn't check this crystal or its elements' references for such a step. One could make its cell and energy wrong."], "values": {"volume_Å3_per_atom": 18.01, "density_g_per_cm3": 11.04, "formation_energy_eV_per_atom": -0.723, "band_gap_eV": 1.31, "least_direct_gap_eV": 2.08, "magnetic_order": "none"}, "structure": {"cell": {"a": 6.001}, "sites": [["Hf", "4a", 0, 0, 0], ["Co", "4c", 0.25, 0.25, 0.25], ["Sb", "4b", 0.5, 0.5, 0.5]], "relaxed_in": "r²SCAN+D3", "starting_structure": "a calculated one from the Open Quantum Materials Database", "before_relaxation": {"space_group": "F-43m", "cell": {"a": 6.026}, "sites": [["Hf", "4a", 0, 0, 0], ["Co", "4c", 0.25, 0.25, 0.25], ["Sb", "4b", 0.5, 0.5, 0.5]]}}, "notes_on_the_results": {"notes": ["Relaxed HfCoSb: space group F-43m, 3 atoms in the primitive cell, 18.01 Å³ per atom, 11.04 g/cm³", "Neighbours: Hf has 4 Co at 2.60 Å and 6 Sb at 3.00 Å. Co has 4 Sb at 2.60 Å and 4 Hf at 2.60 Å. Sb has 4 Co at 2.60 Å and 6 Hf at 3.00 Å.", "Formation energy: −0.723 eV per atom, from hcp Hf (space group P6_3/mmc), ferromagnetic fcc Co (space group Fm-3m; r²SCAN+D3 puts this form 24 meV per atom lower than hcp Co) and rhombohedral Sb (space group R-3m).", "Magnetism: no moments survive from a start with parallel spins.", "Band gap (r²SCAN+D3): 1.31 eV, indirect, from L to X. The least direct gap is 2.08 eV, at X."]}, "run_times": {"this_calculation": ["The learned potential PET-OMat, first guess at the structure, which DFT may not use (3 atoms): 12 s on 4 vCPUs (AMD EPYC).", "r²SCAN+D3 single point, 2 runs (3 atoms): 4 s (6×6×6 k-mesh, spin-polarised) and 4 s (9×9×9 k-mesh) on 4 vCPUs (AMD EPYC).", "r²SCAN+D3 relaxation (3 atoms, 6×6×6 k-mesh, 4 steps): 4 s on 4 vCPUs (AMD EPYC).", "r²SCAN+D3 single point with band energies, 2 runs (3 atoms, 6×6×6 k-mesh): 3 s (bands at 23 k-points) and 4 s (bands at 47 k-points) on 4 vCPUs (AMD EPYC).", "s-dftd3, D3 dispersion energies at several volumes (3 atoms): 2 s on 4 vCPUs (AMD EPYC).", "Together these used 2.2 vCPU-minutes."]}}